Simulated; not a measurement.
{"property": "core-level binding energies and their shifts (XPS)", "surface": "bare amorphous InGaZnO₄", "species": "Ta(NMe2)5 (pentakis(dimethylamido)tantalum), adsorbed whole. Its Ta is bonded to 1 O of the surface; 1 of its N is bonded to 1 Ga of the surface; 1 of its N is bonded to 1 Zn of the surface. Within the slab 1 Ga–O bond opened.", "structure_from": "r²SCAN+rVV10 in our DFT code relaxed it, after a search with a learned potential. It's the lowest structure found in which the adsorbate stays whole, but the search also met a lower product of a reaction. In that functional it lies at -3.58 eV from the clean slab and the free adsorbate.", "slab": "The slab was cut from a glass that the learned potential PET-MAD-S 1.6 quenched from the melt, and that r²SCAN+rVV10 relaxed to zero stress. Its lower part is held, and carries three split water molecules. That potential placed the water, and annealed the slab, and r²SCAN+rVV10 then chose among several forms. Here its cell has 51 O, 12 Zn, 12 In, 12 Ga, 36 H, Ta, 10 C and 5 N in all, on 1.16 nm², which makes 0.86 of the added species per nm². This is one patch of 1.2 nm² of one glass, whose sites differ from each other and from other patches'.", "definition": "A binding energy is the energy that takes one electron out of that atom's core shell, with the other electrons relaxed and the nuclei held, as in the main line of an X-ray photoelectron spectrum (XPS). It counts from the clean face's vacuum level, with the substrate's own lines held where they are on the clean face, as spectra are aligned in practice. A measured spectrum counts from the sample's Fermi level, and so lies several eV lower, so it's the distances between the lines here, the substrate's included, that compare with one. A shift is this line less the other, so that a positive one is a higher binding energy. Its initial-state part is the change in the depth of the shell's Kohn–Sham level without a hole, and its final-state part is the rest, which is negative where the hole is better screened. Satellites, multiplets and vibrations are left out.", "method": "Plane-wave PAW DFT in VASP 6.6.1, in r²SCAN, HSE06 and PBEsol, all on that one structure, with a cutoff of 450 eV, real-space projectors, Gaussian smearing of 0.05 eV, the Γ point, and the Coulomb kernel cut off across the vacuum. The PAW files are O, Zn, In_d, Ga_d, H, Ta_pv, C and N_GW. Each energy is the difference of two self-consistent total energies, with and without the hole (ΔSCF). The hole is spherical and has no spin, and the rest of the core is frozen. The runs have no spin. The electron leaves the slab. Our own classical correction turns the thin slab, with a hole in every cell, into a thick solid with one hole. It treats the hole as a charge in a layered dielectric (after Komsa and Pasquarello, Phys. Rev. Lett. 110, 095505, 2013), whose permittivity is the slab's own answer to a field in r²SCAN. With a hole the bands' fillings are held, with few or no empty bands, so VASP's warnings of too few bands and of their order are expected. The energy is minimised until a step gains under 3 meV, or for at most 16 steps (twice, if those still gain over 30), in PBEsol from the ground state's orbitals, and then in each other functional from the last one's. That aims at the state which grows out of the ground state, though where the hole pulls an empty level down, electrons can drift into it. Charges are Bader's, from critic2, and count the hole's own. They're only a rough guide to a shift, since a hole makes its atom's basin swell, and the border between two atoms of one element moves easily. So a species' gain of Bader electrons overstates what the hole draws from the slab, most of all where its atom is bonded to the surface. A bond here is a distance within about 0.4 Å of the sum of two covalent radii.", "scale": "The calculation gives only differences, so each functional is made to match one measured line of each element, which no shift depends on: Ta 4f7/2 at 21.6 eV from the Fermi level in tantalum (as given by the X-Ray Data Booklet), with HSE06 made to match r²SCAN on TaCl5 gas instead; N 1s at 405.52 eV in NH3 gas (as given by Jana and Herbert, 2023); C 1s at 290.84 eV in CH4 gas (as given by Wang and Chong, 2025); Zn 2p3/2 at 1021.8 eV from the Fermi level in zinc (as given by the X-Ray Data Booklet), with HSE06 made to match r²SCAN on ZnMe2 gas instead; O 1s at 539.9 eV in H2O gas (as given by Ozaki et al., 2016); Ga 2p3/2 at 1116.4 eV from the Fermi level in gallium (as given by the X-Ray Data Booklet), with HSE06 made to match r²SCAN on GaMe3 gas instead; In 3d5/2 at 443.9 eV from the Fermi level in indium (as given by the X-Ray Data Booklet), with HSE06 made to match r²SCAN on InMe3 gas instead. ", "known_errors": "Our lab check was on OH, water and small molecules on oxides, half of them on TiO₂. r²SCAN missed 14 measured shifts between two lines of one element in one sample by 0.30 eV on average, or 11% of their mean size (HSE06 by 0.31 eV and PBEsol by 0.29 eV), and by 1.1 at most, and had the right sign in 14 of the 14 of 0.2 eV or more. It missed 4 distances between lines of unlike elements by 0.34 eV on average, or 0.16% (HSE06 by 0.26 eV and PBEsol by 0.53 eV), and by 0.5 at most. That met our own marks. It had no case like this one, with such a species on this sort of substrate, so these values' errors may be larger. A transition metal's own line in a compound is less sure: r²SCAN missed 6 measured shifts of Ti, Cr, Fe and Co between gases by 0.45 eV on average, or 18% (HSE06 by 0.30 eV). The scale of Ta, Zn, Ga and In is set in a metallic crystal, and carries over to other materials less well. On such scales r²SCAN's binding energies of gases were off from measurements by -0.1 to +0.1 eV for Sn, -1.2 to -0.3 eV for Ti, -1.1 to -0.3 eV for Cr, +0.3 to +0.4 eV for Fe and +0.2 to +0.9 eV for Co (at most 0.3%), and no other element was tested. A distance between such a line and another element's has that error too, and shifts between like compounds should be surer. On the molecules by which we chose the PAW files, r²SCAN's shifts differed on average from those of all-electron PySCF, whose whole core relaxes, by 0.19 eV for Ta (6%; 3 molecules; 0.07 eV in the final-state part alone), 0.04 eV for N (1%; 8 molecules; 0.02 eV in the final-state part alone), 0.05 eV for C (1%; 10 molecules; 0.03 eV in the final-state part alone), 0.14 eV for Zn (6%; 3 molecules; 0.29 eV in the final-state part alone), 0.03 eV for O (2%; 8 molecules; 0.05 eV in the final-state part alone), 0.04 eV for Ga (2%; 4 molecules; 0.29 eV in the final-state part alone) and 0.04 eV for In (2%; 3 molecules; 0.08 eV in the final-state part alone). In tests on a few insulators and semiconductors, a line moved by 0.03 eV on average and 0.16 at most with the holes twice as far apart, at the same coverage (21 holes, in PBEsol); by 0.03 eV on average and 0.10 at most with a thicker slab (9 holes, in PBEsol); by 0.01 eV on average and 0.08 at most with a finer k-mesh (15 holes, in PBEsol); by 0.03 eV on average and 0.13 at most with a cutoff of 600 eV and exact projectors (9 holes, in r²SCAN). Between our thin slabs of one compound, the distance of the substrate's own lines from each other varies by up to about 0.4 eV (0.7 in SrTiO₃). No shift of a surface species from a free molecule was checked against measurements, and such a one also has the error of the face's vacuum level. The lines are for this coverage, and include the field of the species in the other cells. In three PBEsol tests outside metals, a quarter of the coverage moved a line by 0.14 to 0.37 eV, or 14 to 27% of the species' change to the vacuum level. A line also depends on its structure: bonds 0.02 Å shorter moved one molecule's Hf 4f by 0.22 eV.", "doubts_on_the_structure": ["It counts as whole, but has 2 Ta–N bonds stretched by over 18%, and so has gone part of the way to a reaction."], "substrate": {"about": "Its own lines are of a hole on one atom near the clean slab's middle, which is only 5 Å under its outermost atoms, moved by their initial-state shifts to the mean of that element's atoms there.", "binding_energy_eV": {"In 3d5/2": {"r²SCAN": 450.38, "HSE06": 450.5, "PBEsol": 450.19}, "Ga 2p3/2": {"r²SCAN": 1123.01, "HSE06": 1123.15, "PBEsol": 1122.76}, "Zn 2p3/2": {"r²SCAN": 1027.16, "HSE06": 1027.3, "PBEsol": 1027.0}, "O 1s": {"r²SCAN": 536.04, "HSE06": 536.05, "PBEsol": 536.09}}, "standard_deviation_of_those_atoms'_levels_in_r²SCAN_eV": {"In": 0.25, "Ga": 0.2, "Zn": 0.23, "O": 0.27}, "electronic_permittivity_in_the_slab's_middle_in_r²SCAN": 4.2}, "lines": [{"line": "Ta 4f7/2", "atom": "Ta1", "which_is": "Ta in Ta(NMe2)5, bonded to 5 N, and to O of the surface", "atoms_like_it_with_itself": 1, "bond_lengths_ang": {"N": [2.0, 2.03, 2.03, 2.42, 2.48], "surface O": [1.92]}, "height_over_the_clean_face's_outermost_heavy_atom_ang": 1.5, "binding_energy_eV": {"r²SCAN": 30.67, "HSE06": 30.69, "PBEsol": 30.11}, "shifts": [{"from": "free Ta(NMe2)5's Ta bonded to 5 N", "eV": {"r²SCAN": 1.29, "HSE06": 1.35, "PBEsol": 1.22}, "initial-state_part_in_r²SCAN_eV": 2.08, "final-state_part_in_r²SCAN_eV": -0.79}], "in_r²SCAN": {"bader_charge_without_and_with_the_hole_e": [2.64, 2.38], "species'_gain_of_bader_electrons_with_the_hole": 0.3, "correction_for_the_hole's_images_already_included_eV": 3.21}}, {"line": "N 1s", "atom": "N2", "which_is": "N in Ta(NMe2)5, bonded to 2 C and Ta, and to Ga of the surface", "atoms_like_it_with_itself": 1, "bond_lengths_ang": {"C": [1.49, 1.49], "Ta": [2.48], "surface Ga": [1.91]}, "height_over_the_clean_face's_outermost_heavy_atom_ang": -0.2, "binding_energy_eV": {"r²SCAN": 404.2, "HSE06": 404.32, "PBEsol": 404.29}, "shifts": [{"from": "free Ta(NMe2)5's N bonded to 2 C and Ta (the mean of 5 such atoms, at 402.88 eV in r²SCAN, which lie from 402.74 to 403.32)", "eV": {"HSE06": 1.38, "PBEsol": 1.24}, "initial-state_part_in_r²SCAN_eV": 2.29, "final-state_part_in_r²SCAN_eV": -0.98}], "in_r²SCAN": {"bader_charge_without_and_with_the_hole_e": [-1.24, -1.18], "species'_gain_of_bader_electrons_with_the_hole": 0.26, "correction_for_the_hole's_images_already_included_eV": 3.0}}, {"line": "C 1s", "atom": "C3", "which_is": "C in Ta(NMe2)5, bonded to 3 H and N", "atoms_like_it_with_itself": 10, "bond_lengths_ang": {"H": [1.09, 1.1, 1.1], "N": [1.45]}, "height_over_the_clean_face's_outermost_heavy_atom_ang": 2.8, "binding_energy_eV": {"r²SCAN": 291.19, "HSE06": 291.23, "PBEsol": 291.13}, "shifts": [{"from": "free Ta(NMe2)5's C bonded to 3 H and N", "eV": {"r²SCAN": 0.52, "HSE06": 0.55, "PBEsol": 0.48}, "initial-state_part_in_r²SCAN_eV": 1.32, "final-state_part_in_r²SCAN_eV": -0.8}], "in_r²SCAN": {"bader_charge_without_and_with_the_hole_e": [0.36, -0.75], "species'_gain_of_bader_electrons_with_the_hole": 0.14, "range_of_the_like_atoms'_initial-state_shifts_from_this_one_eV": [-0.34, 0.2], "correction_for_the_hole's_images_already_included_eV": 3.29}}, {"line": "N 1s", "atom": "N4", "which_is": "N in Ta(NMe2)5, bonded to 2 C and Ta, and to Zn of the surface", "atoms_like_it_with_itself": 1, "bond_lengths_ang": {"C": [1.47, 1.48], "Ta": [2.42], "surface Zn": [1.99]}, "height_over_the_clean_face's_outermost_heavy_atom_ang": 0.5, "binding_energy_eV": {"r²SCAN": 403.69, "HSE06": 403.78, "PBEsol": 403.82}, "shifts": [{"from": "free Ta(NMe2)5's N bonded to 2 C and Ta (the mean of 5 such atoms, at 402.88 eV in r²SCAN, which lie from 402.74 to 403.32)", "eV": {"r²SCAN": 0.8, "HSE06": 0.84, "PBEsol": 0.76}, "initial-state_part_in_r²SCAN_eV": 1.79, "final-state_part_in_r²SCAN_eV": -0.99}], "in_r²SCAN": {"bader_charge_without_and_with_the_hole_e": [-1.24, -1.18], "species'_gain_of_bader_electrons_with_the_hole": 0.24, "correction_for_the_hole's_images_already_included_eV": 3.05}}, {"line": "N 1s", "atom": "N5", "which_is": "N in Ta(NMe2)5, bonded to 2 C and Ta", "atoms_like_it_with_itself": 3, "bond_lengths_ang": {"C": [1.45, 1.46], "Ta": [2.03]}, "height_over_the_clean_face's_outermost_heavy_atom_ang": 1.9, "binding_energy_eV": {"r²SCAN": 403.49, "HSE06": 403.54, "PBEsol": 403.63}, "shifts": [{"from": "free Ta(NMe2)5's N bonded to 2 C and Ta (the mean of 5 such atoms, at 402.88 eV in r²SCAN, which lie from 402.74 to 403.32)", "eV": {"r²SCAN": 0.61, "HSE06": 0.6, "PBEsol": 0.58}, "initial-state_part_in_r²SCAN_eV": 1.51, "final-state_part_in_r²SCAN_eV": -0.9}], "in_r²SCAN": {"bader_charge_without_and_with_the_hole_e": [-1.25, -1.19], "species'_gain_of_bader_electrons_with_the_hole": 0.21, "range_of_the_like_atoms'_initial-state_shifts_from_this_one_eV": [-0.14, 0.15], "correction_for_the_hole's_images_already_included_eV": 3.2}}, {"line": "Zn 2p3/2", "atom": "Zn6", "which_is": "surface Zn bonded to 3 O, and to N of the species", "atoms_like_it_with_itself": 1, "bond_lengths_ang": {"O": [1.95, 1.96, 2.12], "species N": [1.99]}, "height_over_the_clean_face's_outermost_heavy_atom_ang": -1.4, "binding_energy_eV": {"r²SCAN": 1026.86, "HSE06": 1026.98, "PBEsol": 1026.73}, "shifts": [{"from": "the substrate's own line", "eV": {"r²SCAN": -0.29, "HSE06": -0.32, "PBEsol": -0.26}, "initial-state_part_in_r²SCAN_eV": -0.14, "final-state_part_in_r²SCAN_eV": -0.15}], "in_r²SCAN": {"bader_charge_without_and_with_the_hole_e": [1.25, 1.82], "correction_for_the_hole's_images_already_included_eV": 2.9}}, {"line": "O 1s", "atom": "O7", "which_is": "surface O bonded to Ga, and to Ta of the species", "atoms_like_it_with_itself": 1, "bond_lengths_ang": {"Ga": [1.81], "species Ta": [1.92]}, "height_over_the_clean_face's_outermost_heavy_atom_ang": 0.4, "binding_energy_eV": {"r²SCAN": 535.88, "HSE06": 535.87, "PBEsol": 535.97}, "shifts": [{"from": "the substrate's own line", "eV": {"r²SCAN": -0.16, "HSE06": -0.17, "PBEsol": -0.11}, "initial-state_part_in_r²SCAN_eV": -0.21, "final-state_part_in_r²SCAN_eV": 0.05}], "in_r²SCAN": {"bader_charge_without_and_with_the_hole_e": [-1.22, -0.74], "correction_for_the_hole's_images_already_included_eV": 3.07}}, {"line": "Ga 2p3/2", "atom": "Ga8", "which_is": "surface Ga bonded to 3 O, and to N of the species", "atoms_like_it_with_itself": 1, "bond_lengths_ang": {"O": [1.81, 1.86, 1.87], "species N": [1.91]}, "height_over_the_clean_face's_outermost_heavy_atom_ang": -1.9, "binding_energy_eV": {"r²SCAN": 1122.82, "HSE06": 1122.93, "PBEsol": 1122.58}, "shifts": [{"from": "the substrate's own line", "eV": {"r²SCAN": -0.19, "HSE06": -0.22, "PBEsol": -0.18}, "initial-state_part_in_r²SCAN_eV": -0.14, "final-state_part_in_r²SCAN_eV": -0.05}], "in_r²SCAN": {"bader_charge_without_and_with_the_hole_e": [1.79, 2.15], "correction_for_the_hole's_images_already_included_eV": 2.88}}], "agreement_of_the_functionals": {"shifts_whose_sign_they_agree_on": 8, "shifts_whose_sign_they_disagree_on": 0, "their_mean_span": "0.07 eV, or 11% of the shifts' mean size"}, "clean_face's_top_atoms'_binding_energies_in_r²SCAN_eV": ["Ga bonded to 4 O, 2.5 Å deep: 1122.68", "Ga bonded to 4 O, 1.2 Å deep: 1123.17", "Zn bonded to 3 O, 3.0 Å deep: 1027.48", "Zn bonded to 3 O, 1.9 Å deep: 1028.13", "O bonded to Ga and In, 0.0 Å deep: 535.19", "O bonded to 2 Ga and Zn, 3.1 Å deep: 536.43", "O bonded to Zn and 2 Ga, 0.9 Å deep: 537.14", "O bonded to Ga, Zn and In, 2.0 Å deep: 536.06", "O bonded to Ga, Zn and In, 2.1 Å deep: 536.50", "O bonded to 3 Ga, 2.8 Å deep: 535.98", "O bonded to 3 Ga, 1.5 Å deep: 537.15", "O bonded to 2 Ga, 0.4 Å deep: 535.70"], "structure": {"about": "In Å, with z along the outward normal. The atoms with lines are numbered, and the rest of the species and the slab's nearest atoms follow.", "cell_ang": [[10.829, 0.0, 0.0], [0.318, 10.751, 0.0], [0.0, 0.0, 27.0]], "atoms": ["Ta1 0.00 0.00 0.00", "N2 -1.79 -0.07 -1.71", "C3 2.22 -1.74 1.29", "N4 1.81 1.20 -1.07", "N5 -0.66 1.88 0.37", "Zn6 1.57 1.69 -2.99", "O7 0.47 -1.47 -1.14", "Ga8 -0.99 -0.03 -3.44", "C 3.02 0.38 -0.94", "C 2.17 2.47 -0.40", "H 3.86 0.80 -1.52", "H 3.35 0.36 0.10", "H 2.83 -0.65 -1.23", "H 2.26 2.31 0.68", "H 1.45 3.25 -0.58", "H 3.13 2.84 -0.77", "N 1.38 -0.55 1.34", "C 1.43 0.03 2.66", "H 3.27 -1.49 1.49", "H 2.16 -2.23 0.33", "H 1.91 -2.46 2.07", "H 0.95 1.01 2.69", "H 2.47 0.17 2.98", "H 0.94 -0.62 3.40", "C -0.98 2.35 1.72", "C -0.89 2.99 -0.55", "H -1.01 1.53 2.43", "H -1.97 2.84 1.73", "H -0.25 3.09 2.06", "H -1.94 3.27 -0.58", "H -0.57 2.74 -1.56", "H -0.34 3.89 -0.23", "C -2.47 -1.38 -1.56", "C -2.85 0.98 -1.72", "H -1.74 -2.17 -1.42", "H -3.11 -1.62 -2.42", "H -3.12 -1.36 -0.68", "H -3.14 1.24 -0.70", "H -2.49 1.89 -2.20", "H -3.74 0.63 -2.24", "C -2.71 -0.27 1.62", "N -1.42 -0.78 1.21", "C -1.24 -2.12 1.75", "H -2.89 0.72 1.22", "H -3.53 -0.92 1.30", "H -2.78 -0.22 2.72", "H -1.27 -2.12 2.85", "H -2.04 -2.79 1.40", "H -0.30 -2.55 1.42", "O -0.18 1.54 -3.87", "Ga 0.91 -2.38 -2.64", "O -2.08 -0.56 -4.84", "O 0.16 -1.41 -3.97", "O 1.92 3.55 -3.48", "O 2.86 0.39 -4.05", "O 5.57 -0.44 -3.28", "O 2.77 -2.44 -2.63", "Zn 3.88 -1.15 -3.24", "Zn -3.95 -0.60 -4.66", "Zn -6.00 1.21 -3.92", "O -6.93 5.41 -1.50", "Ga -0.76 -1.61 -5.73", "O -3.55 4.85 -2.42", "O -0.96 4.50 -3.93", "O -3.13 3.27 -5.01", "Ga 2.35 0.17 -5.81", "In 3.14 3.64 -5.23", "O 1.35 6.49 -2.93", "In -5.50 4.59 -2.65", "O -6.10 3.06 -3.88", "In -1.03 2.83 -5.28", "Ga 0.78 4.96 -3.81", "Ga -2.80 4.86 -4.04"]}, "run_times": ["the ground state of a slab in VASP, in PBEsol and then r²SCAN and then HSE06, with its answer to a field (139 atoms): 3,002 s on 16 vCPUs (AMD EPYC).", "a core hole of a slab in VASP, in PBEsol and then r²SCAN and then HSE06, 8 runs (139 atoms): 908 to 1,661 s each on 16 vCPUs (AMD EPYC, Intel Xeon)."]}